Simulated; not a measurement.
{"formula": "Ti2GaN", "space_group": "P6_3/mmc", "property": "relaxed structure and ground state", "method": {"name": "r²SCAN+rVV10", "program": "dft", "in_general": "The crystal is relaxed with density functional theory in a plane-wave PAW code, using r²SCAN+rVV10, with spin. That is r²SCAN, a meta-GGA functional, with the nonlocal rVV10 term for dispersion forces. DFT starts from a learned potential's guess (PET-MAD or PET-OMat) where that lies near the starting structure, and from the starting structure too where the guess goes far. A few collinear magnetic orders are tried wherever a moment survives, and the relaxation keeps the starting symmetry unless such an order lowers it. All this is at 0 K, for perfectly ordered crystals, without zero-point energy, spin–orbit coupling or a Hubbard U."}, "values": {"volume_Å3_per_atom": 12.8, "density_g_per_cm3": 5.82, "formation_energy_eV_per_atom": -1.372, "cohesive_energy_eV_per_atom": 5.79, "band_gap_eV": 0.0, "magnetic_order": "none"}, "structure": {"cell": {"a": 2.99, "c": 13.222}, "sites": [["Ti", "4f", "1/3", "2/3", 0.5871], ["Ga", "2c", "1/3", "2/3", 0.25], ["N", "2a", 0, 0, 0]], "relaxed_in": "r²SCAN+rVV10", "starting_structure": "a calculated one from the Materials Project", "before_relaxation": {"space_group": "P6_3/mmc", "cell": {"a": 3.001, "c": 13.27}, "sites": [["Ti", "4f", "1/3", "2/3", 0.5872], ["Ga", "2c", "1/3", "2/3", 0.25], ["N", "2a", 0, 0, 0]]}}, "notes_on_the_results": {"notes": ["Relaxed Ti₂GaN: space group P6_3/mmc, 8 atoms in the primitive cell, 12.80 Å³ per atom, 5.82 g/cm³", "Neighbours: Ti has 3 N at 2.08 Å, 3 Ga at 2.76 Å and 9 Ti (3 at 2.88 and 6 at 2.99 Å). Ga has 6 Ti at 2.76 Å and 6 Ga at 2.99 Å [anticuboctahedron]. N has 6 Ti at 2.08 Å [NTi₆ octahedron].", "Formation energy: −1.372 eV per atom, from ω-Ti (space group P6/mmm, lower in r²SCAN+rVV10 than its usual form), α-Ga (space group Cmce) and N₂ molecules.", "Magnetism: no moments. No lower state came from starting with parallel spins.", "Band gap (r²SCAN+rVV10): none, so it is a metal. The density of states at the Fermi level, averaged over about 0.1 eV, is 0.40 per eV per atom."]}, "run_times": {"this_calculation": ["r²SCAN+rVV10 single point, 5 runs (8 atoms): from 4 s (432 k-points, light settings) to 8 s (128 k-points, spin-polarised) on 4 vCPUs (AMD EPYC), summing to 31 s.", "r²SCAN+rVV10 relaxation (8 atoms, 432 k-points, 6 steps): 11 s on 4 vCPUs (AMD EPYC).", "r²SCAN+rVV10 relaxation (8 atoms, 1,156 k-points, 4 steps): 5 s on 16 vCPUs (AMD EPYC).", "r²SCAN+rVV10 single point with band energies (8 atoms, 507 k-points, bands at 174 k-points): 3 s on 16 vCPUs (AMD EPYC).", "Together these used 4.9 vCPU-minutes."]}}